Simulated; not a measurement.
{"formula": "C6H6NBr", "space_group": "P2_1/m", "property": "electric field gradients and quadrupole couplings", "method": {"name": "r²SCAN+rVV10", "program": "dft", "known_error": "In our tests on 74 crystals, 83 quadrupole couplings of various elements lay typically 10% from the measured ones, and within 25% four times in five, though small ones can be far off."}, "notes": ["The gradients are for atoms at rest. Vzz is the tensor's principal value of largest size. A coupling is the size of eQVzz/h, for the isotope's tabulated quadrupole moment Q (Stone, IAEA, INDC(NDS)-0833, 2021). A site's number counts its element's sites in the structure's order.", "Our tests had no ²H, and no ¹⁴N in a molecule. Where water or a CH₃, NH₃ or NH₄ group turns, a measured coupling is an average, and can be far smaller.", "The remaining notes are on the crystal's structure and ground state.", "In a crystal of molecules, the gap in r²SCAN+rVV10 was typically 35 to 45% narrower than by G₀W₀ in our tests."], "caution": "Some of these results are doubtful; see the notes after them.", "structure": {"cell": {"a": 6.083, "b": 6.405, "c": 7.804, "beta": 92.92}, "sites": [["C", "2e", 0.0262, 0.25, 0.4655], ["C", "2e", 0.0443, 0.25, 0.7559], ["C", "2e", 0.6688, 0.25, 0.2883], ["C", "2e", 0.6932, 0.25, 0.612], ["C", "2e", 0.7975, 0.25, 0.4566], ["C", "2e", 0.8171, 0.25, 0.7661], ["H", "2e", 0.1168, 0.25, 0.3489], ["H", "2e", 0.5142, 0.25, 0.6126], ["H", "2e", 0.7403, 0.25, 0.888], ["H", "2e", 0.7779, 0.25, 0.1817], ["H", "4f", 0.4366, 0.6118, 0.7237], ["N", "2e", 0.1482, 0.25, 0.6133], ["Br", "2e", 0.2255, 0.25, 0.9655]], "relaxed_in": "r²SCAN+rVV10", "starting_structure": "a measured one from the Crystallography Open Database"}, "values": {"sites": {"C1": {"Vzz_1e21_V_per_m2": 2.43, "asymmetry": 0.9}, "C2": {"Vzz_1e21_V_per_m2": -2.79, "asymmetry": 0.65}, "C3": {"Vzz_1e21_V_per_m2": 0.78, "asymmetry": 0.15}, "C4": {"Vzz_1e21_V_per_m2": 3.74, "asymmetry": 0.13}, "C5": {"Vzz_1e21_V_per_m2": 3.04, "asymmetry": 0.24}, "C6": {"Vzz_1e21_V_per_m2": 2.64, "asymmetry": 0.34}, "H1": {"Vzz_1e21_V_per_m2": 2.79, "asymmetry": 0.09, "isotope": "2H", "quadrupole_coupling_size_MHz": 0.193, "highest_NQR_line_MHz": 0.149}, "H2": {"Vzz_1e21_V_per_m2": 2.54, "asymmetry": 0.05, "isotope": "2H", "quadrupole_coupling_size_MHz": 0.175, "highest_NQR_line_MHz": 0.134}, "H3": {"Vzz_1e21_V_per_m2": 2.9, "asymmetry": 0.07, "isotope": "2H", "quadrupole_coupling_size_MHz": 0.2, "highest_NQR_line_MHz": 0.153}, "H4": {"Vzz_1e21_V_per_m2": 2.8, "asymmetry": 0.05, "isotope": "2H", "quadrupole_coupling_size_MHz": 0.194, "highest_NQR_line_MHz": 0.148}, "H5": {"Vzz_1e21_V_per_m2": 2.78, "asymmetry": 0.03, "isotope": "2H", "quadrupole_coupling_size_MHz": 0.192, "highest_NQR_line_MHz": 0.145}, "N": {"Vzz_1e21_V_per_m2": -9.43, "asymmetry": 0.17, "isotope": "14N", "quadrupole_coupling_size_MHz": 4.66, "highest_NQR_line_MHz": 3.7}, "Br": {"Vzz_1e21_V_per_m2": 70.1, "asymmetry": 0.09, "Vzz_axis": "towards a neighbouring C", "isotope": "79Br", "quadrupole_coupling_size_MHz": 523, "highest_NQR_line_MHz": 262}}}, "ground_state": {"method": "r²SCAN+rVV10", "program": "dft", "energy_above_hull_meV_per_atom": 280, "magnetic_order": "none"}, "notes_on_the_results": {"notes": ["By Löwdin's projections, Br's p orbital along the axis of Vzz holds 1.23 electrons, and the two across it 1.94 each on average. These counts move charge from anions to cations, so they compare only between sites with like neighbours, and to about 0.03 electron. In our tests such counts followed large changes of a gradient, but not always those of about 10%.", "Where the asymmetry is near 1, Vzz's sign and axis say little.", "The remaining notes are on the crystal's structure and ground state.", "Its volume ends 5% smaller than in the measured structure from which it began. The calculation leaves out thermal and zero-point expansion."]}, "run_times": {"this_property": ["r²SCAN+rVV10 single point with electric field gradients (28 atoms, 120 k-points): 9 s on 16 vCPUs (Intel Xeon).", "r²SCAN+rVV10 single point (28 atoms, 120 k-points): 11 s on 16 vCPUs (AMD EPYC).", "Together these used 5.3 vCPU-minutes."]}}